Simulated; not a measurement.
{"formula": "Sr5Al5Sb", "space_group": "P-6m2", "property": "relaxed structure and formation energy", "method": {"name": "r²SCAN", "program": "dft", "known_error": "On alloys and other crystals with few anions or none in our tests, it missed measured formation enthalpies by 0.05 eV per atom and volumes by 1.5% on average. Its competing phases and elements may have used one too. Put on one zero, their energies agreed within 0.13 meV per atom in nine of ten, but about one magnetic run in fifty ended in another state."}, "notes": ["A learned potential took the relaxation's first steps, and DFT finished it. No distortion of lower symmetry was looked for, except any that an order of spins or orbitals brings, so the crystal may be unstable against one.", "The values with spin–orbit coupling rest on a further run, with no atom moved. All the others leave it out.", "The hull is built from a list of measured and predicted phases of these elements, in the same method. Most of those were relaxed by a learned potential and then loosely by DFT, which in a few left the potential's cell as it was.", "A label such as Sr1 counts that element's sites, in the structure's order.", "The formation energy is relative to fcc Sr (ferromagnetic in r²SCAN, unlike the real metal; the moments lower that metal by about 8 meV per Sr atom), fcc Al and rhombohedral Sb.", "Our list of phases has no other structure of this formula, so none was compared."], "caution": "Some of these results are doubtful; see the notes after them.", "values": {"formation_energy_eV_per_atom": -0.498, "energy_above_hull_meV_per_atom": 18, "cohesive_energy_eV_per_atom": 3.18, "band_gap_eV": 0.0, "states_at_fermi_level_per_eV_per_atom": 0.09, "unenhanced_sommerfeld_coefficient_mJ_per_K2_per_mol_of_atoms": 0.21, "density_g_per_cm3": 3.64, "volume_Å3_per_atom": 28.79, "magnetic_order": "none", "formation_energy_with_spin_orbit_eV_per_atom": -0.498, "band_gap_with_spin_orbit_eV": 0.0, "states_at_fermi_level_with_spin_orbit_per_eV_per_atom": 0.09, "dimensions_of_bonding": 3, "is_polar": false, "nearest_neighbours_Å": {"Al–Al": 2.71, "Sr–Al": 3.32, "Sr–Sb": 3.36}, "neighbours": {"Sr1": "2 Al at 3.32 Å, 3 Sb at 3.36 Å and 6 Sr at 4.05 Å", "Sr2": "9 Al (3 at 3.36 and 6 at 3.46 Å), 1 Sb at 3.52 Å and 4 Sr (3 at 3.59 and 1 at 3.76 Å)", "Sr3": "6 Al (3 at 3.52 and 3 at 3.53 Å), 7 Sr (3 at 3.59, 3 at 4.05 and 1 at 4.51 Å) and 3 Sb at 4.05 Å", "Al1": "3 Al at 2.71 Å and 7 Sr (1 at 3.32, 3 at 3.36 and 3 at 3.52 Å)", "Al2": "6 Al (2 at 2.71, 2 at 2.79 and 2 at 3.03 Å) and 6 Sr (4 at 3.46 and 2 at 3.53 Å) [icosahedron]", "Sb": "11 Sr (3 at 3.36, 2 at 3.52 and 6 at 4.05 Å)"}, "lowest_mixture_of_other_formulas": [{"formula": "Sr7Al10", "space_group": "R-3m", "share_of_atoms": 0.644, "formation_energy_eV_per_atom": -0.29, "structure_is_by_analogy": true}, {"formula": "Sr5Sb3", "space_group": "P6_3/mcm", "share_of_atoms": 0.242, "formation_energy_eV_per_atom": -1.216, "structure_is_from": "the Materials Project"}, {"formula": "SrAl2", "space_group": "Imma", "share_of_atoms": 0.114, "formation_energy_eV_per_atom": -0.3, "structure_is_from": "the Materials Project"}], "energy_above_that_mixture_meV_per_atom": 18}, "structure": {"cell": {"a": 5.818, "c": 10.802}, "sites": [["Sr", "1a", 0, 0, 0], ["Sr", "2h", "1/3", "2/3", 0.3259], ["Sr", "2i", "2/3", "1/3", 0.2089], ["Al", "2g", 0, 0, 0.3077], ["Al", "3k", 0.8267, 0.1733, 0.5], ["Sb", "1c", "1/3", "2/3", 0]], "relaxed_in": "r²SCAN", "before_relaxation": {"source": "a calculated one, made by putting other elements into a structure from the Materials Project or the Crystallography Open Database and relaxing it with the learned potential PET-OMat", "space_group": "P-6m2", "cell": {"a": 5.887, "c": 10.727}, "sites": [["Sr", "1a", 0, 0, 0], ["Sr", "2h", "1/3", "2/3", 0.3285], ["Sr", "2i", "2/3", "1/3", 0.2063], ["Al", "2g", 0, 0, 0.3082], ["Al", "3k", 0.8266, 0.1734, 0.5], ["Sb", "1c", "1/3", "2/3", 0]]}}, "notes_on_the_results": {"notes": ["The states at the Fermi level are averaged over about 0.1 eV. Its bands overlap so little that this average may be what gives it most of them, so they and the Sommerfeld coefficient are only rough.", "No moments survive from a start with parallel spins.", "It has no gap, as the valence and conduction bands overlap, by at least 0.10 eV.", "With spin–orbit coupling it has no gap, as the valence and conduction bands overlap by at least 0.09 eV. Without it there is none, as they overlap by at least 0.10 eV. The two overlaps come from different k-points, so a change in them needn't all be the coupling's.", "Its bands, in r²SCAN, touch or overlap only slightly, and that functional can close a real gap."]}, "run_times": {"relaxation_and_ground_state": ["The learned potential PET-MAD, first guess at the structure, which DFT may not use (11 atoms): 12 s on 4 vCPUs (AMD EPYC).", "r²SCAN single point, 4 runs (11 atoms): from 11 s (144 k-points, light settings) to 26 s (144 k-points, spin-polarised, light settings) on 4 vCPUs (AMD EPYC), summing to 78 s.", "r²SCAN relaxation (11 atoms, 196 k-points, 4 steps): 12 s on 16 vCPUs (AMD EPYC).", "r²SCAN single point with band energies, 2 runs (11 atoms, 196 k-points): 18 s (bands at 84 k-points) and 21 s (bands at 217 k-points) on 16 vCPUs (AMD EPYC).", "r²SCAN single point with band energies, 2 runs (11 atoms, 196 k-points): 22 s (bands at 28 k-points) and 25 s (bands at 26 k-points) on 4 vCPUs (AMD EPYC).", "r²SCAN single point with density of states (11 atoms, 75 k-points, 600-point k-mesh for the density of states): 22 s on 4 vCPUs (AMD EPYC).", "r²SCAN+SOC single point with density of states (11 atoms, 75 k-points, 600-point k-mesh for the density of states): 41 s on 16 vCPUs (AMD EPYC).", "r²SCAN+SOC single point with band energies (11 atoms, 75 k-points, bands at 10 k-points): 14 s on 16 vCPUs (AMD EPYC).", "Together these used 39 vCPU-minutes."]}}